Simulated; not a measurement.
{"formula": "Ni5Pt2Sb", "space_group": "Fmmm", "property": "magnetic ordering temperature, exchange couplings and magnons", "method": {"name": "r²SCAN linear response, with a classical Monte Carlo", "program": "The DFT code and UppASD 6.0.2"}, "notes": ["The spins are turned slightly, with all the electrons free to relax, and the energy is mapped on E = −Σ J e·e over pairs of unit vectors, so a positive J favours parallel spins.", "The Curie–Weiss temperature is much rougher than an ordering temperature, and can have the wrong sign where couplings compete.", "A coupling's neighbours are the number of such pairs that an atom of its first site has, on average.", "An element's sites are numbered as they come in the structure.", "The values leave out spin–orbit coupling.", "The remaining notes are on the crystal's structure and ground state.", "r²SCAN can give a metal moments that are too large, or that the real one lacks, and can choose the wrong order."], "caution": "Some of these results are doubtful; see the notes after them.", "structure": {"cell": {"a": 5.296, "b": 7.236, "c": 10.776}, "sites": [["Ni", "4a", 0, 0, 0], ["Ni", "16j", 0.25, 0.25, 0.1219], ["Pt", "8i", 0, 0, 0.2415], ["Sb", "4b", 0, 0, 0.5]], "relaxed_in": "r²SCAN", "starting_structure": "a calculated one from the Alexandria database"}, "values": {"curie_temperature_K": 205, "mean_field_temperature_K": 266, "curie_weiss_temperature_K": 260, "model_keeps_the_order": true, "magnon_bandwidth_meV": 410, "spin_wave_stiffness_meV_Å2": 435, "exchange_stiffness_pJ_per_m": 4.8, "mean_spins_with_what_they_induce_μB": {"Ni1": 0.62, "Ni2": 0.56}, "chief_couplings": [{"pair": "Ni1–Ni2", "distance_Å": 2.6, "neighbours": 8, "J_meV": 10.8}, {"pair": "Ni1–Ni2", "distance_Å": 4.65, "neighbours": 8, "J_meV": -1.5}, {"pair": "Ni2–Ni2", "distance_Å": 2.63, "neighbours": 1, "J_meV": -3.0}, {"pair": "Ni2–Ni2", "distance_Å": 2.65, "neighbours": 2, "J_meV": 9.6}, {"pair": "Ni2–Ni2", "distance_Å": 2.76, "neighbours": 1, "J_meV": 4.8}, {"pair": "Ni2–Ni2", "distance_Å": 3.62, "neighbours": 2, "J_meV": -1.0}, {"pair": "Ni2–Ni2", "distance_Å": 3.73, "neighbours": 2, "J_meV": 0.07}, {"pair": "Ni2–Ni2", "distance_Å": 3.83, "neighbours": 2, "J_meV": -2.2}, {"pair": "Ni2–Ni2", "distance_Å": 4.48, "neighbours": 2, "J_meV": 1.0}, {"pair": "Ni2–Ni2", "distance_Å": 4.48, "neighbours": 2, "J_meV": 0.7}, {"pair": "Ni2–Ni2", "distance_Å": 4.48, "neighbours": 2, "J_meV": -0.7}, {"pair": "Ni1–Ni1", "distance_Å": 10.78, "neighbours": 2, "J_meV": 3.2}]}, "ground_state": {"method": "r²SCAN", "program": "dft", "energy_above_hull_meV_per_atom": 79, "magnetic_order": "ferromagnetic", "kind_of_order_is_decided_in_this_method": false}, "notes_on_the_results": {"notes": ["In this calculation it is a metal. The moment on Pt (0.15 μB) counts as induced, and not as a spin. Induced moments are by Hirshfeld's partitioning.", "All of one atom's couplings add up to: Ni1 +92.7, Ni2 +59.8 meV. The model fades them out between 12 and 24 Å, and each sum is of the faded ones, though the chief couplings are given whole. Couplings that aren't listed change these sums markedly.", "In the model this order is stable against every small turn, so no spiral, canting or other order lies lower.", "Moments this small change their size as they turn, which the model leaves out, so the temperatures may be wrong by a factor of two or more. Couplings that oppose this order cancel 39% of those that favour it. The Monte Carlo's figure is sensitive to errors in that share.", "The magnons are from linear spin-wave theory without anisotropy. Their stiffness is the geometric mean of three principal values that run from 110 to 1000 meV Å². The higher magnons would be broadened by the electrons' spin flips. The model holds these small moments at a fixed size, so its magnons may be far off.", "The response is on a k-mesh of 1,215 points, with a smearing of 0.1 eV.", "A metal's distant couplings converge slowly. In our test on 142 metals of up to 16 atoms, by the force theorem, a k-mesh 1.5 times as fine, with the couplings faded out by 36 Å, changed the mean-field temperature by a median 1%. It changed those stiffnesses and magnon speeds that we would give as values by a median 3%, and one in ten by over 14%, and it reversed the order's stability against small turns in 9 of the metals.", "The remaining notes are on the crystal's structure and ground state.", "The magnetic order is undecided, since the lowest states are too close to rank with confidence."]}, "run_times": {"this_property": ["r²SCAN single point (8 atoms, 144 k-points, spin-polarised, light settings): 10 s on 4 vCPUs (AMD EPYC).", "r²SCAN single point with exchange couplings (8 atoms, 1,215 k-points, spin-polarised): 6.0 min on 16 vCPUs (Intel Xeon).", "UppASD, classical Heisenberg Monte Carlo temperature scan with the model's ground state and spin waves (5 spins and 6,967 couplings per cell, supercells of some thousands of spins): 12 min on 4 vCPUs (AMD EPYC).", "Together these used 2.4 vCPU-hours."]}}